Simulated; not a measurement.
{"formula": "MgIn2GeO6", "space_group": "R3", "property": "spin–orbit splittings at the band edges", "method": {"name": "r²SCAN with spin–orbit coupling", "program": "dft", "known_error": "In our tests on 11 semiconductors with no atom heavier than tellurium, r²SCAN's split-off energies were typically 5% under the measured ones (in Carrier and Wei, arXiv:cond-mat/0403409), while its gaps are usually too narrow, and its spin splittings have had only one test against measurement (Sakano et al., arXiv:1205.3005)."}, "notes": ["The bands, and so the gap, were made self-consistent with spin–orbit coupling, with no atom moved.", "Coordinates of k are in the reciprocal axes of the conventional cell.", "The remaining notes are on the crystal's structure and ground state.", "The gap in r²SCAN is typically 20 to 30% too narrow, by our tests."], "structure": {"cell": {"a": 5.249, "c": 13.837}, "sites": [["Mg", "3a", 0, 0, 0], ["In", "3a", 0, 0, 0.2176], ["In", "3a", 0, 0, 0.721], ["Ge", "3a", 0, 0, 0.5081], ["O", "9b", 0.0279, 0.7296, 0.5987], ["O", "9b", 0.0505, 0.3363, 0.1054]], "relaxed_in": "r²SCAN", "starting_structure": "a calculated one from the Alexandria database"}, "values": {"r²SCAN_gap_without_the_coupling_eV": 2.77, "r²SCAN_gap_with_the_coupling_eV": 2.77, "valence_top_at": "near k = (0.25, −0.1, 0.2)", "conduction_bottom_at": "Γ", "valence_spin_splitting_meV": 8, "conduction_spin_splitting_meV": 0, "conduction_spin_splitting_coefficient_α_eV_Å": "under 0.05"}, "ground_state": {"method": "r²SCAN", "program": "dft", "energy_above_hull_meV_per_atom": 42, "magnetic_order": "none"}, "notes_on_the_results": {"notes": ["Without the coupling, neither edge is a threefold level that lies clear of the other bands, so no split-off energy is given.", "Spins at the valence edge: the band's two branches lie 7.7 meV apart. The edge is a valley away from the k-points at which time reversal makes them meet, so it has no linear coefficient.", "Spins at the conduction edge: the band's two branches lie within 1 meV of each other. Near Γ they have no splitting that is linear in k, or one with a coefficient under 0.05 eV Å. The fit gives about 0.010, which is too small to be resolved here."]}, "run_times": {"this_property": ["r²SCAN+SOC single point with band energies (10 atoms, 98 k-points, with a search for the band edges over many further k-points): 13 s on 16 vCPUs (AMD EPYC)."]}}